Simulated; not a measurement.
{"formula": "C22H36F8I2N2O2", "space_group": "P-1", "property": "effective masses", "method": {"name": "r²SCAN+rVV10 without spin–orbit coupling or phonons, as the bare bands' conductivity masses, averaged over each edge's carriers at 300 K", "program": "The DFT code and BoltzTraP2 26.3.1"}, "notes": ["A carrier's mass is the harmonic mean over directions.", "The distance to the next band is the least at one k-point, among the states within 0.1 eV of the edge.", "The moments are held in their order, which a real crystal may have lost at 300 K. Another order, even of nearly the same energy, can halve or double a heavy mass.", "Values are capped at 50 mₑ. A heavier mass is only rough, and the interpolation's noise can make it far too light.", "Coordinates of k are in the reciprocal axes of the conventional cell.", "The remaining notes are on the crystal's structure and ground state.", "r²SCAN+rVV10 can choose the wrong magnetic order, or give one to a crystal that really has none."], "caution": "Some of these results are doubtful; see the notes after them.", "values": {"electron_mass_mₑ": "over 50", "electron_masses_by_direction_mₑ": {"at 7° from a": 24, "at 10° from [01−1]": "over 50", "at 4° from [011]": "over 50"}, "electron_density_of_states_mass_mₑ": 13, "effective_density_of_conduction_states_at_300_K_per_cm3": 1.2e+21, "conduction_bottom_at": "zone-boundary point k = (0.5, 0, 0.5)", "distance_to_the_next_conduction_band_of_its_spin_eV": 0.79, "hole_mass_mₑ": "over 50", "hole_masses_by_direction_mₑ": {"at 3° from a": "over 50", "at 4° from the normal to the ac plane": "over 50", "at 5° from c": "over 50"}, "hole_density_of_states_mass_mₑ": 16, "effective_density_of_valence_states_at_300_K_per_cm3": 1.6e+21, "valence_top_at": "zone-boundary point k = (0, 0.5, 0)", "distance_to_the_next_valence_band_of_its_spin_eV": 1.23}, "structure": {"cell": {"a": 5.594, "b": 10.91, "c": 12.157, "alpha": 67.31, "beta": 87.15, "gamma": 90.08}, "sites": [["C", "2i", 0.0608, 0.4312, 0.022], ["C", "2i", 0.1117, 0.3708, 0.1566], ["C", "2i", 0.0983, 0.3451, 0.6302], ["C", "2i", 0.2287, 0.0941, 0.8583], ["C", "2i", 0.249, 0.3411, 0.732], ["C", "2i", 0.2592, 0.093, 0.5739], ["C", "2i", 0.2612, 0.3396, 0.5286], ["C", "2i", 0.3796, 0.7633, 0.5268], ["C", "2i", 0.3913, 0.2135, 0.7832], ["C", "2i", 0.411, 0.2141, 0.5646], ["C", "2i", 0.4141, 0.7686, 0.1405], ["H", "2i", 0.0314, 0.7376, 0.3395], ["H", "2i", -0.005, 0.4361, 0.5997], ["H", "2i", 0.0716, 0.0855, 0.8119], ["H", "2i", 0.0938, 0.0832, 0.6281], ["H", "2i", 0.1375, 0.3485, 0.8054], ["H", "2i", 0.1598, 0.3432, 0.4527], ["H", "2i", 0.1675, 0.1055, 0.9406], ["H", "2i", 0.2125, 0.1036, 0.4845], ["H", "2i", 0.2646, 0.6811, 0.5293], ["H", "2i", 0.2722, 0.8517, 0.5067], ["H", "2i", 0.2894, 0.6883, 0.194], ["H", "2i", 0.3145, 0.8593, 0.1003], ["H", "2i", 0.3291, 0.0025, 0.8821], ["H", "2i", 0.3612, 0.0026, 0.6125], ["H", "2i", 0.374, 0.4267, 0.7009], ["H", "2i", 0.3824, 0.4267, 0.4958], ["H", "2i", 0.45, 0.7375, 0.6149], ["H", "2i", 0.4976, 0.7427, 0.0696], ["O", "2i", 0.3206, 0.8992, 0.2884], ["N", "2i", 0.4875, 0.8146, 0.3167], ["I", "2i", 0.244, 0.17, 0.2061], ["F", "2i", 0.0832, 0.654, 0.0015], ["F", "2i", 0.0902, 0.6326, 0.7772], ["F", "2i", 0.2729, 0.4487, 0.1792], ["F", "2i", 0.2725, 0.4442, 0.9601]], "relaxed_in": "r²SCAN+rVV10", "starting_structure": "a measured one from the Crystallography Open Database"}, "ground_state": {"method": "r²SCAN+rVV10", "program": "dft", "energy_above_hull_meV_per_atom": 262, "magnetic_order": "antiferromagnetic", "kind_of_order_is_decided_in_this_method": false}, "notes_on_the_results": {"notes": ["Electrons, whose edge lies at the zone-boundary point k = (0.5, 0, 0.5): 24.4 mₑ at 7° from a, 120 at 10° from [01−1] and 1100 at 4° from [011], with a harmonic mean of 60. Their density-of-states mass, with all bands and valleys, is 13.0 mₑ. At the edge's own wavevector, the next band of its spin lies 0.85 eV higher. Among the states within 0.1 eV of the edge, that vertical distance falls to about 0.79 eV.", "Holes, whose edge lies at the zone-boundary point k = (0, 0.5, 0): 63 mₑ at 3° from a, 530 at 4° from the normal to the ac plane and 1500 at 5° from c, with a harmonic mean of 160. Their density-of-states mass, with all bands and valleys, is 15.8 mₑ. At the edge's own wavevector, the next band of its spin lies 1.29 eV lower. Among the states within 0.1 eV of the edge, that vertical distance falls to about 1.23 eV.", "The gap of these bands, 1.80 eV, is well under HSE06's, 3.05, so their edges may be other states than the real ones, or have other shapes.", "The remaining notes are on the crystal's structure and ground state.", "Its volume ends 5% smaller than in the measured structure from which it began. The calculation leaves out thermal and zero-point expansion.", "The magnetic order is undecided, since the lowest states are too close to rank with confidence.", "The gap depends on the order: in r²SCAN+rVV10 and on the same k-points, another state, with a net moment of 1.0 μB per formula unit, has a gap that is 0.12 eV narrower.", "Where a spin is spread over several atoms, as here, the gap in r²SCAN+rVV10 was typically about half of HSE06's in our tests."], "on_the_method": {"known_error": "We have no test on magnets or on crystals of molecules or on bands as narrow as its electrons' and holes', whose masses depend strongly on the functional, and whose real carriers often hop as small polarons."}}, "run_times": {"this_property": ["r²SCAN+rVV10 single point with band energies, 4 runs (72 atoms, 63 k-points, spin-polarised): from 83 s (bands at 43 k-points) to 9.7 min (bands at 320 k-points) on 16 vCPUs, summing to 22 min.", "BoltzTraP2, band interpolation and Boltzmann transport (72 atoms, 4 bands, 43 irreducible k-points): 3 s on 4 vCPUs (AMD EPYC).", "Together these used 5.9 vCPU-hours."]}}